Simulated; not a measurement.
{"formula": "NaTi2(PO4)3", "space_group": "R-3c", "property": "Seebeck coefficient against doping and temperature", "of": {"carriers": "holes"}, "method": {"name": "Boltzmann equation at a constant relaxation time, on r²SCAN's bands with spin–orbit coupling", "program": "The DFT code and BoltzTraP2 26.3.1", "known_error": "In our only tests with gaps over 1 eV in r²SCAN, on three oxides and TiCoSb, whose gaps reach 2.2 eV, it fell short of all 14 measured coefficients, typically by a third."}, "notes": ["BoltzTraP2 interpolated the bands from 19 k-points that symmetry leaves distinct, and misses further points near the edges by about 4 meV.", "Each mass is that of one parabolic band with as many holes and the same conductivity or Seebeck coefficient.", "The values without an axis are for grains of all orientations side by side.", "While one sign of carrier conducts, the coefficient depends on how the relaxation time changes with energy, and not on its length. The second set of values has scattering in proportion to the density of states, which in doped crystals missed measurements by more, nearly always falling short, and sometimes had the wrong sign.", "The highest power factor is sought among the dopings of 10¹⁷ to 10²¹ per cm³ that give the coefficient the carriers' own sign, and leave the Fermi level within 0.5 eV of the gap.", "Doping only moves the Fermi level in the static crystal's bands, which is crude at 10²¹ per cm³. Phonon drag and polarons are left out, and whether the crystal can be so doped or so heated isn't calculated.", "The remaining notes are on the crystal's structure and ground state.", "The gap in r²SCAN is typically 20 to 30% too narrow, by our tests."], "caution": "The crystal's structure or ground state is in some doubt; see the notes after the results.", "values": {"net_doping_per_cm3": [1e+18, 1e+19, 1e+20, 1e+21], "seebeck_coefficient_microvolt_per_K": {"300 K": [596, 398, 207, 60], "600 K": [676, 478, 281, 99], "900 K": [719, 521, 323, 132]}, "seebeck_coefficient_with_scattering_by_density_of_states_microvolt_per_K": {"300 K": [546, 349, 164, 30], "600 K": [628, 429, 234, 56], "900 K": [673, 475, 278, 87]}, "seebeck_coefficient_by_axis_microvolt_per_K": {"a": {"300 K": [597, 399, 208, 61], "600 K": [677, 479, 282, 97], "900 K": [717, 519, 321, 127]}, "c": {"300 K": [588, 390, 195, 53], "600 K": [667, 469, 273, 115], "900 K": [733, 535, 340, 167]}}, "conductivity_over_relaxation_time_1e18_per_ohm_m_s": {"300 K": [0.015, 0.15, 1.4, 12], "600 K": [0.013, 0.13, 1.3, 10], "900 K": [0.0098, 0.098, 0.96, 7.8]}, "conductivity_over_relaxation_time_by_axis_1e18_per_ohm_m_s": {"a": {"300 K": [0.019, 0.19, 1.9, 17], "600 K": [0.017, 0.17, 1.7, 14], "900 K": [0.013, 0.13, 1.3, 10]}, "c": {"300 K": [0.005, 0.05, 0.49, 3.0], "600 K": [0.004, 0.04, 0.39, 2.9], "900 K": [0.0031, 0.031, 0.3, 2.5]}}, "fermi_level_below_the_valence_band_top_eV": {"300 K": [-0.11, -0.05, 0.02, 0.15], "600 K": [-0.29, -0.17, -0.04, 0.13], "900 K": [-0.49, -0.31, -0.13, 0.08]}, "conductivity_mass_in_electron_masses": {"300 K": [1.9, 1.9, 2.0, 2.3], "600 K": [2.2, 2.2, 2.2, 2.7], "900 K": [2.9, 2.9, 2.9, 3.6]}, "seebeck_mass_in_electron_masses": {"300 K": [2.2, 2.2, 2.2, 2.0], "600 K": [2.1, 2.1, 2.0, 1.8], "900 K": [1.9, 1.9, 1.9, 1.7]}, "highest_power_factor_over_relaxation_time_1e10_W_per_m_K2_s": {"300 K": 6.8, "600 K": 13, "900 K": 15}, "doping_at_that_power_factor_per_cm3": {"300 K": 2e+20, "600 K": 4e+20, "900 K": 5e+20}, "seebeck_coefficient_at_that_power_factor_microvolt_per_K": {"300 K": 148, "600 K": 172, "900 K": 188}, "gap_of_these_bands_eV": 2.97}, "structure": {"cell": {"a": 8.541, "c": 21.722}, "sites": [["Na", "6b", 0, 0, 0], ["Ti", "12c", 0, 0, 0.1441], ["P", "18e", 0.2877, 0, 0.25], ["O", "36f", 0.0187, 0.1952, 0.1923], ["O", "36f", 0.0269, 0.1914, 0.913]], "relaxed_in": "r²SCAN", "starting_structure": "a calculated one from the Materials Project"}, "ground_state": {"method": "r²SCAN", "program": "dft", "energy_above_hull_meV_per_atom": 0, "magnetic_order": "none"}, "notes_on_the_results": {"notes": ["The bands have a gap of 2.97 eV, against a gap of 2.97 eV without spin–orbit coupling.", "Within 0.3 eV of their top, the valence bands have maxima at Γ (one valley) and at the zone-boundary point k = (0, 0, 1.5) (one valley, 0.14 eV lower). Here k is in the reciprocal axes of the conventional cell. Valleys with a barrier of under 15 meV between them count as one.", "The remaining notes are on the crystal's structure and ground state.", "Learned potentials relaxed some other structures of this formula and put them higher, and DFT didn't calculate them, so one may still be lower."]}, "run_times": {"this_property": ["r²SCAN+SOC single point with band energies, 2 runs (36 atoms, 3×3×3 k-mesh): 36 s (bands at 16 k-points) and 38 s (bands at 35 k-points) on 16 vCPUs (Intel Xeon).", "BoltzTraP2, band interpolation and Boltzmann transport (36 atoms, 24 bands, 19 irreducible k-points): 4 s on 4 vCPUs (Intel Xeon).", "BoltzTraP2, band interpolation and search for valleys (36 atoms, 24 bands, 19 irreducible k-points): 2 s on 4 vCPUs (Intel Xeon).", "Together these used 20 vCPU-minutes."]}}